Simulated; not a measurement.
{"formula": "CuFeRhO4", "space_group": "C222_1", "property": "refractive index and optical absorption", "method": {"name": "r²SCAN+U by independent particles, moved to HSE06's gap, without excitons, local fields, phonons or spin–orbit coupling", "program": "dft", "known_error": "We have no test on magnets, and in our tests on 54 other crystals with direct gaps over 1.2 eV, it missed the refractive index measured below the gap by 3% on average."}, "notes": ["HSE06 can hold up moments and open a false gap in a compound that is really a metal, as many with one d electron or a mixed valence are.", "The onsets share the error of HSE06's gap. In our tests on 44 magnetic insulators of 3d metals, HSE06 missed the measured gap, mostly an edge of absorption, by 0.7 eV on average, and was usually too wide.", "Coordinates of k are in the reciprocal axes of the conventional cell.", "The remaining notes are on the crystal's structure and ground state.", "r²SCAN binds monovalent Cu in oxides too weakly against divalent Cu and the metal, by about 0.1 eV for each Cu atom in our test against measurement. So it makes Cu₂O unstable against CuO and Cu, though the real one is stable.", "r²SCAN+U can choose the wrong magnetic order, or give one to a crystal that really has none."], "caution": "Some of these results are doubtful; see the notes after them.", "structure": {"cell": {"a": 7.869, "b": 8.682, "c": 8.704}, "sites": [["Cu", "4a", 0.2455, 0, 0], ["Cu", "4b", 0, 0.2465, 0.25], ["Fe", "8c", 0.1228, 0.3773, 0.8769], ["Rh", "8c", 0.1277, 0.1274, 0.6251], ["O", "8c", 0.1139, 0.3895, 0.1087], ["O", "8c", 0.1208, 0.1072, 0.3917], ["O", "8c", 0.1307, 0.1444, 0.8586], ["O", "8c", 0.1329, 0.3624, 0.643]], "relaxed_in": "r²SCAN+U (U = 2.5 eV on Fe)", "starting_structure": "a calculated one from the Open Quantum Materials Database"}, "values": {"refractive_index_at_long_wavelengths": 2.84, "electronic_permittivity": 8.06, "refractive_index_at_589_nm": 4.05, "refractive_index_at_589_nm_by_polarisation": {"along a": 3.82, "along b": 3.83, "along c": 4.46}, "birefringence_at_long_wavelengths": 0.11, "birefringence_at_589_nm": 0.636, "abbe_number": null, "onset_of_direct_absorption_at_1_per_μm_eV": 2.11, "onset_above_band_gap_eV": 0.22, "onset_of_direct_absorption_at_10_per_μm_eV": 2.19, "direct_absorption_at_589_nm_per_μm": 0, "efficiency_of_an_ideal_solar_cell_0.5_μm_thick_by_direct_absorption_percent": 17.9}, "ground_state": {"method": "r²SCAN+U", "program": "dft", "energy_above_hull_meV_per_atom": 41, "magnetic_order": "ferrimagnetic"}, "notes_on_the_results": {"notes": ["Every transition is moved up by 1.94 eV, which makes the least direct gap 2.11 eV, as in HSE06. The band gap in HSE06 is 1.89 eV, and without a phonon or the flip of a spin nothing is absorbed between the two.", "The transition across r²SCAN+U's least direct gap, at a point near k = (0.65, 0, 0), is weak: its Kane energy 2|p|²/m is 0.03 eV, as a mean over polarisations (0.00 along a, 0.01 along b and 0.07 along c). No transition at that point up to 3.0 eV higher has a mean Kane energy of 1 eV. But absorption is strong just above that gap, so the transition across the least direct gap doesn't describe the edge.", "The polarisations' onsets lie close together: their spread, from where one reaches 1 per μm to where all do, is 0.03 eV.", "Up to 9 eV, the mean ε₂, smoothed by 0.1 eV, has peaks of 13 at 2.4 eV, 6.5 at 5.0 eV and 7.7 at 8.0 eV.", "The mean index doesn't rise from 656 nm to 486, where it is 3.42 and 2.99, so it has no Abbe number.", "Sunlight (AM1.5G) offers 17.3 mA/cm² above the band gap of 1.89 eV, of which a film 500 nm thick on a mirror, with no reflection at its front, absorbs 12.3 by direct transitions. With only the radiative loss of a perfect absorber with that gap, a film's efficiency would be 17.9%. That is as uncertain as the absorption near the edge.", "The shift exceeds the gap that it corrects, so the strength of the absorption near the edge is uncertain. Where that absorption is strong, the index is uncertain too, even at long wavelengths. In a magnet one shift for all transitions is crude, and those within an ion's own shell, which colour many such crystals, are missing.", "The remaining notes are on the crystal's structure and ground state.", "The crystal's relaxation began in space group P4_122 with 28 atoms in the primitive cell, and didn't keep that symmetry.", "Against the structure on which the magnetic orders were first compared, the lowest one's relaxation strains the crystal by up to 6.2% and shifts atoms by up to 0.17 Å.", "The crystal has moments on Cu, which has no U, and in our tests on such compounds so narrow a gap in r²SCAN+U was typically a seventh of HSE06's."]}, "run_times": {"this_property": ["HSE06 single point with band energies (28 atoms, 32 k-points, bands at 3 k-points, spin-polarised): 1.7 min on 16 vCPUs (Intel Xeon).", "r²SCAN+U single point with independent-particle optics (28 atoms, 150 k-points, 75-point k-mesh for the optics, 271 bands, k·p interpolation between the k-points, spin-polarised): 2.1 min on 16 vCPUs (Intel Xeon).", "r²SCAN+U single point with independent-particle optics (28 atoms, 150 k-points, 1 k-point for the optics, 72 empty bands, spin-polarised): 3.7 min on 16 vCPUs (Intel Xeon).", "Together these used 2.0 vCPU-hours."]}}